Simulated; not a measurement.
{"formula": "HoRh3B", "space_group": "Pm-3m", "property": "plasma frequency and Fermi velocity", "method": {"name": "r²SCAN", "program": "Our DFT code and BoltzTraP2 26.3.1", "known_error": "In our tests on 28 metals, its plasma frequencies missed the measured ones by 13% in the median and were mostly too high, most of all in the magnets Fe and FeSn, at 1.7 and 2.6 times the measured."}, "notes": ["BoltzTraP2 interpolated the bands from 280 irreducible k-points. The sums over the Fermi surface are at 300 K, without spin–orbit coupling. The plasma frequency is Drude's, unscreened. All electrons are taken to have one mean free path λ, which isn't calculated. Correlations that make electrons heavier are left out.", "These are the figures of the magnetic order that is given, and can change much with that order.", "The remaining notes are on the crystal's structure and ground state.", "Ho is calculated as trivalent, with its 4f electrons held in the core, so their moment and levels are left out. Its PAW file is pslibrary's, regenerated with an added f projector that was set by agreement with VASP."], "caution": "The crystal's structure or ground state is in some doubt; see the notes after the results.", "values": {"plasma_frequency_eV": 3.59, "rms_fermi_velocity_1e5_m_per_s": 3.39, "resistivity_times_mean_free_path_1e-16_ohm_m2": 14.6, "spin_polarisation_of_current_percent": -28}, "structure": {"cell": {"a": 4.159}, "sites": [["Ho", "1a", 0, 0, 0], ["Rh", "3c", 0, 0.5, 0.5], ["B", "1b", 0.5, 0.5, 0.5]], "relaxed_in": "r²SCAN", "starting_structure": "a measured one from the Crystallography Open Database"}, "ground_state": {"method": "r²SCAN", "program": "our DFT code", "energy_above_hull_meV_per_atom": 0, "magnetic_order_without_4f_moments": "ferromagnetic", "kind_of_order_is_decided_in_this_method": false}, "notes_on_the_results": {"notes": ["The mean plasma frequency is 2.15 eV for the majority spin and 2.88 eV for the minority spin, which add in squares. In these sums the two spins have 0.33 and 0.29 states per eV and atom, with root-mean-square velocities of 2.80 and 3.94 × 10⁵ m/s. With one relaxation time, the current's spin polarisation is 28%, in favour of the minority spin.", "The remaining notes are on the crystal's structure and ground state.", "The magnetic order is undecided, since the lowest states are too close to rank with confidence. DFT often gives a metal weak moments, outside its 4f shells, that the real one lacks, so this one's may not be real."]}, "run_times": {"this_property": ["Our DFT code, r²SCAN single point with band energies, 2 runs (5 atoms, 1,372 k-points, spin-polarised): 7 s (bands at 56 k-points) and 9 s (bands at 110 k-points) on 4 vCPUs (AMD EPYC).", "Our DFT code, r²SCAN single point with band energies, 3 runs (5 atoms, 1,372 k-points, spin-polarised): from 8 s (bands at 280 k-points) to 15 s (bands at 320 k-points) on 16 vCPUs (AMD EPYC), summing to 35 s.", "BoltzTraP2, band interpolation and Boltzmann transport, 3 runs (5 atoms, 10 bands): from 12 s (56 irreducible k-points) to 14 s (280 irreducible k-points) on 4 vCPUs (AMD EPYC), summing to 40 s.", "Together these used 13 vCPU-minutes."]}}